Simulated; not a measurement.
{"formula": "Hf2Pt3Zn2", "space_group": "C2/m", "property": "electric field gradients and quadrupole couplings", "method": {"name": "r²SCAN", "program": "dft", "known_error": "These runs use's own PAW data, which differ from the ground state's."}, "notes": ["The gradients are for atoms at rest. Vzz is the tensor's principal value of largest size. A coupling is the size of eQVzz/h, for the isotope's tabulated quadrupole moment Q (Stone, IAEA, INDC(NDS)-0833, 2021). A site's number counts its element's sites in the structure's order.", "Spin–orbit coupling is left out, which can move the gradients at and beside Hf and Pt. In our tests it moved some heavy elements' by next to nothing, and Bi's in Bi₂Se₃ by over half."], "caution": "Some of these results are doubtful; see the notes after them.", "structure": {"cell": {"a": 7.925, "b": 4.702, "c": 7.403, "beta": 119.82}, "sites": [["Hf", "4i", 0.4195, 0, 0.171], ["Pt", "2a", 0, 0, 0], ["Pt", "4i", 0.2013, 0, 0.7486], ["Zn", "4i", 0.1941, 0, 0.3983]], "relaxed_in": "r²SCAN", "starting_structure": "a calculated one from the Alexandria database"}, "values": {"sites": {"Hf": {"Vzz_1e21_V_per_m2": 24.0, "asymmetry": 0.12, "isotope": "177Hf", "quadrupole_coupling_size_MHz": 1957, "highest_NQR_line_MHz": 419}, "Pt1": {"Vzz_1e21_V_per_m2": 7.04, "asymmetry": 0.97}, "Pt2": {"Vzz_1e21_V_per_m2": -12.7, "asymmetry": 0.5, "Vzz_axis": "at 37° to its shortest bond (to Zn)"}, "Zn": {"Vzz_1e21_V_per_m2": -5.88, "asymmetry": 0.1, "isotope": "67Zn", "quadrupole_coupling_size_MHz": 17.3, "highest_NQR_line_MHz": 5.19}}}, "ground_state": {"method": "r²SCAN", "program": "dft", "energy_above_hull_meV_per_atom": 80, "magnetic_order": "none"}, "notes_on_the_results": {"notes": ["By Löwdin's projections in the DFT code, Pt1's d orbitals hold 9.06 electrons, and dxy + dx²−y² − (dxz + dyz)/2 − dz² is 0.00, with z along the axis of Vzz; Pt2's d orbitals hold 8.99 electrons, and dxy + dx²−y² − (dxz + dyz)/2 − dz² is +0.03, with z along the axis of Vzz. These counts move charge from anions to cations, so they compare only between sites with like neighbours, and to about 0.03 electron. A positive imbalance makes Vzz more positive, but uneven p orbitals, which aren't counted, often outweigh it.", "The gradient at Pt1 and Pt2 is what is left of large parts that cancel.", "At Hf and Zn, a coarser mesh of k-points may change the gradient by up to a quarter, or by 0.04 × 10²¹ V/m² where it is small.", "We haven't compared a gradient at Pt1 and Pt2 with measurement, so the known error doesn't cover it.", "Where the asymmetry is near 1, Vzz's sign and axis say little."]}, "run_times": {"this_property": ["r²SCAN single point with electric field gradients (7 atoms, 3,375 k-points): 72 s on 16 vCPUs (Intel Xeon).", "r²SCAN single point with electric field gradients on a coarser k-mesh as a check (7 atoms, 1,728 k-points): 48 s on 4 vCPUs (Intel Xeon).", "r²SCAN single point (7 atoms, 768 k-points): 19 s on 16 vCPUs (AMD EPYC).", "Together these used 27 vCPU-minutes."]}}